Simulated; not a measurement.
{"formula": "Li6Ho(BO3)3", "space_group": "P2_1/c", "property": "band gap", "method": {"name": "HSE06, without phonons or spin–orbit coupling", "program": "our DFT code"}, "notes": ["Real 4f levels can lie within the gap, and absorb light below it.", "The remaining notes are on the crystal's structure and ground state.", "Ho is calculated as trivalent, with its 4f electrons held in the core, so their moment and levels are left out. Its PAW file is pslibrary's, regenerated with an added f projector that was set by agreement with VASP."], "values": {"band_gap_eV": 6.59, "gap_type": "direct", "valence_top_at": "Γ", "conduction_bottom_at": "Γ", "least_direct_gap_eV": 6.59}, "structure": {"cell": {"a": 7.144, "b": 16.285, "c": 6.611, "beta": 105.28}, "sites": [["Li", "4e", 0.0459, 0.03, 0.1705], ["Li", "4e", 0.0609, 0.7049, 0.0457], ["Li", "4e", 0.1936, 0.5347, 0.0557], ["Li", "4e", 0.2154, 0.2058, 0.8657], ["Li", "4e", 0.3643, 0.0531, 0.9166], ["Li", "4e", 0.4291, 0.0037, 0.3236], ["Ho", "4e", 0.4194, 0.6903, 0.8475], ["B", "4e", 0.0599, 0.6155, 0.6892], ["B", "4e", 0.2147, 0.1213, 0.5001], ["B", "4e", 0.4145, 0.6354, 0.3381], ["O", "4e", 0.0363, 0.0884, 0.4141], ["O", "4e", 0.0782, 0.6987, 0.7292], ["O", "4e", 0.1076, 0.0788, 0.9241], ["O", "4e", 0.2237, 0.5685, 0.7711], ["O", "4e", 0.2409, 0.2032, 0.5581], ["O", "4e", 0.3526, 0.6854, 0.1648], ["O", "4e", 0.3818, 0.0744, 0.5401], ["O", "4e", 0.4104, 0.5525, 0.3238], ["O", "4e", 0.491, 0.674, 0.5289]], "relaxed_in": "r²SCAN", "starting_structure": "a measured one from the Crystallography Open Database"}, "ground_state": {"method": "r²SCAN", "program": "our DFT code", "energy_above_hull_meV_per_atom": 2, "band_gap_eV": 5.42, "magnetic_order_without_4f_moments": "none"}, "notes_on_the_results": {"on_the_method": {"known_error": "In our tests on 19 crystals other than halides to which it gave over 6 eV, HSE06 missed the measured gap, mostly an edge of absorption, by 0.65 eV on average, and was usually too narrow."}}, "run_times": {"this_property": ["Our DFT code, HSE06 single point with band energies (76 atoms, 10 k-points, bands at 6 k-points): 8.2 min on 32 vCPUs (AMD EPYC)."]}}